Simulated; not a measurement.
{"formula": "MgHg2Se3", "space_group": "Imm2", "property": "Seebeck coefficient against doping and temperature", "of": {"carriers": "electrons"}, "method": {"name": "Boltzmann equation at a constant relaxation time, on HSE06's bands with spin–orbit coupling, as our own script fitted them to its levels and r²SCAN's", "program": "The DFT code and BoltzTraP2 26.3.1", "known_error": "In our tests on 16 doped crystals with gaps under 1 eV in r²SCAN, it missed 66 measured coefficients by 20 μV/K in the median, and nine in ten by under 70."}, "notes": ["BoltzTraP2 interpolated the bands from 330 k-points that symmetry leaves distinct, and misses further points near the edges by about 1 meV.", "Each mass is that of one parabolic band with as many electrons and the same conductivity or Seebeck coefficient.", "The values without an axis are for grains of all orientations side by side.", "While one sign of carrier conducts, the coefficient depends on how the relaxation time changes with energy, and not on its length. The second set of values has scattering in proportion to the density of states, which in doped crystals missed measurements by more, nearly always falling short, and sometimes had the wrong sign.", "The highest power factor is sought among the dopings of 10¹⁷ to 10²¹ per cm³ that give the coefficient the carriers' own sign, and leave the Fermi level within 0.5 eV of the gap.", "Doping only moves the Fermi level in the static crystal's bands, which is crude at 10²¹ per cm³. Phonon drag and polarons are left out, and whether the crystal can be so doped or so heated isn't calculated."], "caution": "Some of these results are doubtful; see the notes after them.", "structure": {"cell": {"a": 4.314, "b": 12.865, "c": 6.041}, "sites": [["Mg", "2a", 0, 0, 0], ["Hg", "4d", 0, 0.3343, 0.0058], ["Se", "2b", 0, 0.5, 0.2712], ["Se", "4d", 0, 0.1619, 0.2479]], "relaxed_in": "r²SCAN+rVV10", "starting_structure": "a calculated one from the Alexandria database"}, "values": {"net_doping_per_cm3": [1e+18, 1e+19, 1e+20, 1e+21], "seebeck_coefficient_microvolt_per_K": {"300 K": [-195, -64, null, null], "600 K": [-285, -120, null, null], "900 K": [-342, -166, null, null]}, "seebeck_coefficient_with_scattering_by_density_of_states_microvolt_per_K": {"300 K": [-145, -30, null, null], "600 K": [-225, -67, null, null], "900 K": [-276, -102, null, null]}, "seebeck_coefficient_by_axis_microvolt_per_K": {"a": {"300 K": [-195, -64, null, null], "600 K": [-285, -120, null, null], "900 K": [-341, -165, null, null]}, "b": {"300 K": [-195, -64, null, null], "600 K": [-285, -120, null, null], "900 K": [-342, -166, null, null]}, "c": {"300 K": [-196, -64, null, null], "600 K": [-286, -121, null, null], "900 K": [-343, -167, null, null]}}, "conductivity_over_relaxation_time_1e18_per_ohm_m_s": {"300 K": [0.28, 2.3, null, null], "600 K": [0.25, 2.2, null, null], "900 K": [0.23, 2.1, null, null]}, "conductivity_over_relaxation_time_by_axis_1e18_per_ohm_m_s": {"a": {"300 K": [0.31, 2.6, null, null], "600 K": [0.28, 2.4, null, null], "900 K": [0.25, 2.3, null, null]}, "b": {"300 K": [0.27, 2.2, null, null], "600 K": [0.24, 2.1, null, null], "900 K": [0.22, 2.0, null, null]}, "c": {"300 K": [0.26, 2.2, null, null], "600 K": [0.23, 2.1, null, null], "900 K": [0.21, 1.9, null, null]}}, "undoped_seebeck_coefficient_microvolt_per_K": {"600 K": -567, "900 K": -372}, "undoped_seebeck_coefficient_with_scattering_by_density_of_states_microvolt_per_K": {"600 K": -736, "900 K": -482}, "undoped_seebeck_coefficient_by_axis_microvolt_per_K": {"a": {"600 K": -480, "900 K": -315}, "b": {"600 K": -653, "900 K": -427}, "c": {"600 K": -594, "900 K": -389}}, "undoped_conductivity_over_relaxation_time_1e18_per_ohm_m_s": {"600 K": 0.00066, "900 K": 0.022}, "undoped_conductivity_over_relaxation_time_by_axis_1e18_per_ohm_m_s": {"a": {"600 K": 0.00077, "900 K": 0.026}, "b": {"600 K": 0.0006, "900 K": 0.02}, "c": {"600 K": 0.0006, "900 K": 0.021}}, "undoped_carriers_of_each_sign_per_cm3": {"600 K": 2300000000000000.0, "900 K": 8.5e+16}, "fermi_level_above_the_conduction_band_bottom_eV": {"300 K": [0.02, 0.16, null, null], "600 K": [-0.03, 0.14, null, null], "900 K": [-0.11, 0.11, null, null]}, "conductivity_mass_in_electron_masses": {"300 K": [0.1, 0.12, null, null], "600 K": [0.11, 0.13, null, null], "900 K": [0.12, 0.14, null, null]}, "seebeck_mass_in_electron_masses": {"300 K": [0.092, 0.1, null, null], "600 K": [0.098, 0.1, null, null], "900 K": [0.1, 0.11, null, null]}, "highest_power_factor_over_relaxation_time_1e10_W_per_m_K2_s": {"300 K": 1.2, "600 K": 3.2, "900 K": 5.8}, "doping_at_that_power_factor_per_cm3": {"300 K": 2e+18, "600 K": 8e+18, "900 K": 2e+19}, "seebeck_coefficient_at_that_power_factor_microvolt_per_K": {"300 K": -134, "600 K": -134, "900 K": -132}, "gap_of_these_bands_eV": 0.88}, "ground_state": {"method": "r²SCAN+rVV10", "program": "dft", "energy_above_hull_meV_per_atom": 36, "magnetic_order": "none"}, "notes_on_the_results": {"notes": ["The bands are r²SCAN's, corrected by a fit to HSE06's own levels at 41 k-points. Near the edges the fit misses a point that is left out of it by about 4 meV, on average.", "The bands have a gap of 0.88 eV, against a gap of 0.45 eV in r²SCAN with spin–orbit coupling. HSE06 was made self-consistent on a thin k-mesh, which can widen a narrow gap by about 0.05 eV.", "Within 0.3 eV of their bottom, the conduction bands have minima at Γ (one valley).", "The undoped values hang on the gap, and the coefficient above all on the assumption that electrons and holes have the same relaxation time. At 600 and 900 K they hold only for a perfect crystal, since a real one's defects can outnumber so few carriers. At 300 K the gap is too wide for the sums to give them.", "A null Seebeck coefficient at one doping is where the Fermi level would lie over 0.5 eV beyond the gap, which wasn't calculated.", "The remaining notes are on the crystal's structure and ground state.", "In r²SCAN+rVV10, a gap as narrow as this crystal's is often half the real one, or less."]}, "run_times": {"this_property": ["r²SCAN single point, 2 runs (6 atoms): 7 s (72 k-points) and 12 s (240 k-points) on 4 vCPUs (Intel Xeon 6975P-C).", "r²SCAN single point with band energies, 2 runs (6 atoms, 135 k-points): 13 s (bands at 4 k-points) and 34 s (bands at 136 k-points) on 4 vCPUs.", "r²SCAN+SOC single point with band energies, 6 runs (6 atoms, 120 k-points): from 12 s (bands at 11 k-points) to 38 s (bands at 134 k-points) on 16 vCPUs (AMD EPYC), summing to 2.3 min.", "r²SCAN+SOC single point with band energies (6 atoms, 120 k-points, bands at 4 k-points): 28 s on 4 vCPUs (AMD EPYC).", "Gaussian-process model of a hybrid's correction to the bands, 3 runs: 2 to 3 s each on 4 vCPUs (AMD EPYC), summing to 7 s.", "HSE06+SOC single point with band energies, 2 runs (6 atoms, 32 k-points, light settings): 2.0 min (bands at 12 k-points) and 2.4 min (bands at 18 k-points) on 16 vCPUs (AMD EPYC).", "BoltzTraP2, band interpolation and Boltzmann transport (6 atoms, 10 bands, 330 irreducible k-points): 22 s on 4 vCPUs (AMD EPYC).", "BoltzTraP2, band interpolation and search for valleys (6 atoms, 10 bands, 330 irreducible k-points): 19 s on 4 vCPUs (AMD EPYC).", "Together these used 1.9 vCPU-hours."]}}